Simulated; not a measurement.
{"formula": "ZnGeN2", "space_group": "Pna2_1", "property": "point defect", "of": {"defect": "Sm on Zn's site"}, "method": {"name": "r²SCAN supercell at one k-point, searched from several starting structures in PBEsol, corrected for its size, and set against HSE06's band edges, with the 4f electrons of Sm held in the core, as many as Sm³⁺ has", "program": "VASP 6.6.1, with our DFT code for the band edges and the permittivity, and pydefect 0.10.1 for the correction", "known_error": "This sort of defect wasn't checked systematically, but donors' levels deeper than 0.1 eV were 0.4 eV from measured ones on average, and anion vacancies' 0.6 eV; any level at which the 4f shell of Sm gains or loses an electron is missing, and so is any charge that needs one; formation energies were 0.5 eV off for Schottky and Frenkel pairs, nearly all in halides, and a like calculation of neutral oxygen vacancies was 0.8 eV off."}, "notes": ["Charges from +1 to −1 were calculated, in a supercell of 64 atoms whose images lie 9.9 Å apart. There, at one k-point, VASP relaxed seven defect structures with PBEsol, and then, with r²SCAN, the best at each charge that the defect held. A relaxation stops, often at its first step in the second functional, once it is predicted to gain under 4 meV more in the first or 8 meV in the second, and that gain is counted. One that runs out of steps may have up to 50 meV left. The size correction (after Kumagai and Oba) uses a static permittivity of 9.6 to 10.5 by axis.", "The 4f electrons of Sm are held in the core, so any band edge, level or trapping that they would bring is left out.", "A DX centre isn't ruled out, since the search has missed that deep state of charge −1 in other such donors. Only the nearest neighbours are listed, so longer bonds may be left out. HSE06 often makes so wide a gap too narrow, by a few tenths of an eV or, in the widest, by over 2 eV, so levels may lie further from one edge or both than is given, and one just inside the true gap may be missed. The edges' error also passes into the formation energies of charged states, and of those with a shallow or localised carrier.", "The remaining notes are on the crystal's structure and ground state.", "The gap in r²SCAN is typically 20 to 30% too narrow, by our tests."], "caution": "Some of these results are doubtful; see the notes after them.", "values": {"host_band_gap_eV": 3.25, "stable_charges": [1, 0], "transition_levels": [{"charges": "+1/0", "above_valence_band_eV": 3.22, "below_conduction_band_eV": 0.03, "kind": "shallow donor"}], "formation_energy_with_fermi_level_at_valence_band_top_eV": {"+1": -0.17, "0": 3.05}, "formation_energy_with_fermi_level_in_mid_gap_eV": 1.45, "growth_for_these_energies": {"chemical_potentials_from_elements_at_0_K_eV": {"Sm": -3.04, "Zn": 0.0}, "in_equilibrium_with": ["elemental Ge", "elemental Zn", "solid SmZn₁₁ (structure by analogy)"]}}, "structure": {"cell": {"a": 5.447, "b": 6.425, "c": 5.187}, "sites": [["Zn", "4a", 0.0837, 0.1245, 0], ["Ge", "4a", 0.0766, 0.6254, 0.0009], ["N", "4a", 0.0661, 0.61, 0.3596], ["N", "4a", 0.0979, 0.1403, 0.393]], "relaxed_in": "r²SCAN", "starting_structure": "a measured one from the Crystallography Open Database"}, "ground_state": {"method": "r²SCAN", "program": "our DFT code", "energy_above_hull_meV_per_atom": 0, "magnetic_order": "none"}, "notes_on_the_results": {"notes": ["Aligned by the mean electrostatic potential, HSE06's valence-band top lies 0.63 eV below r²SCAN's, and its conduction-band bottom 0.28 eV above r²SCAN's, whose gap is 2.34 eV with the supercell's settings. Unless it is said below, a deep level stays put while those edges move, so its depth changes by that edge's shift.", "The level (+1/0) is shallow: no deeper state of its electron was found by a search that began in PBEsol, and a hydrogen-like model with a calculated band mass of 0.21 free-electron masses binds it by roughly 0.028 eV.", "At a charge of +1, it has 4 N at 2.23 to 2.28 Å, where Zn had 4 N at 2.04 Å.", "By these energies the crystal can't form from N₂ at 1000 K and 1 bar (−1.03 eV for N), so the growth that needs the least of that gas is taken, whether or not it is the best.", "With the Fermi level less than 0.17 eV above the valence-band top its energy is below zero, so it would form until it had pushed the Fermi level back."]}, "run_times": {"this_property": ["Our DFT code, r²SCAN single point (16 atoms, 54 k-points): 8 s on 4 vCPUs (AMD EPYC).", "Our DFT code, HSE06 single point (16 atoms, 54 k-points): 57 s on 16 vCPUs (Intel Xeon).", "Our DFT code, r²SCAN single point with band energies (16 atoms, 108 k-points, bands at 4 k-points): 30 s on 4 vCPUs (Intel Xeon).", "Our DFT code, r²SCAN DFPT Γ-point phonons, permittivity and Born charges with their ground state (16 atoms, 96 k-points, 800-point k-mesh for the field's response in a reduced basis): 14 min on 16 vCPUs (AMD EPYC).", "pydefect, finite-size charge corrections, 7 runs: 2 to 3 s each on 4 vCPUs (AMD EPYC), summing to 17 s.", "Its runs, timed or not, include those on the perfect crystal, and any on an element, but not those behind its hull of competing phases."]}}